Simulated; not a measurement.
{"formula": "Re2P", "space_group": "Pnma", "property": "electric field gradients and quadrupole couplings", "method": {"name": "r²SCAN", "program": "dft", "known_error": "In our tests on 74 crystals, 83 quadrupole couplings of various elements lay typically 10% from the measured ones, and within 25% four times in five, though small ones can be far off."}, "notes": ["The gradients are for atoms at rest. Vzz is the tensor's principal value of largest size. A coupling is the size of eQVzz/h, for the isotope's tabulated quadrupole moment Q (Stone, IAEA, INDC(NDS)-0833, 2021). A site's number counts its element's sites in the structure's order. The gradients are calculated with harder PAW data than usual, which can change the gradients at elements other than Re by about a tenth.", "Spin–orbit coupling is left out, which can move the gradients at and beside Re. In our tests it moved some heavy elements' by next to nothing, and Bi's in Bi₂Se₃ by over half."], "caution": "Some of these results are doubtful; see the notes after them.", "values": {"sites": {"Re1": {"Vzz_1e21_V_per_m2": -16.8, "asymmetry": 0.15, "Vzz_axis": "at 64° to its shortest bond (to P)", "isotope": "187Re", "quadrupole_coupling_size_MHz": 787, "highest_NQR_line_MHz": 235}, "Re2": {"Vzz_1e21_V_per_m2": -8.11, "asymmetry": 0.7, "Vzz_axis": "at 12° to its shortest bond (to P)", "isotope": "187Re", "quadrupole_coupling_size_MHz": 380, "highest_NQR_line_MHz": 106}, "P": {"Vzz_1e21_V_per_m2": -4.41, "asymmetry": 0.74}}}, "structure": {"cell": {"a": 5.528, "b": 2.946, "c": 10.054}, "sites": [["Re", "4c", 0.1465, 0.25, 0.2131], ["Re", "4c", 0.1749, 0.25, 0.9354], ["P", "4c", 0.0987, 0.25, 0.602]], "relaxed_in": "r²SCAN", "starting_structure": "a measured one from the Crystallography Open Database"}, "ground_state": {"method": "r²SCAN", "program": "dft", "energy_above_hull_meV_per_atom": 0, "magnetic_order": "none"}, "notes_on_the_results": {"notes": ["By Löwdin's projections, Re1's d orbitals hold 6.10 electrons, and dxy + dx²−y² − (dxz + dyz)/2 − dz² is −0.07, with z along the axis of Vzz; Re2's d orbitals hold 6.07 electrons, and dxy + dx²−y² − (dxz + dyz)/2 − dz² is −0.04, with z along the axis of Vzz. These counts move charge from anions to cations, so they compare only between sites with like neighbours, and to about 0.03 electron. A positive imbalance makes Vzz more positive, but uneven p orbitals, which aren't counted, often outweigh it.", "At P, a coarser mesh of k-points may change the gradient by up to a quarter, or by 0.04 × 10²¹ V/m² where it is small."]}, "run_times": {"this_property": ["r²SCAN single point with electric field gradients (12 atoms, 1,170 k-points, 800 eV cutoff): 48 s on 16 vCPUs (AMD EPYC).", "r²SCAN single point with electric field gradients (12 atoms, 546 k-points, 800 eV cutoff): 1.8 min on 4 vCPUs (AMD EPYC).", "r²SCAN single point (12 atoms, 546 k-points): 37 s on 4 vCPUs (AMD EPYC).", "Together these used 23 vCPU-minutes."]}}